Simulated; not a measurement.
{"formula": "BiCuOS", "space_group": "P4/nmm", "property": "electronic permittivity and Born charges", "method": {"name": "HSE06 perturbation theory, with the ions held, on the structure from r²SCAN", "program": "dft", "known_error": "In our tests of HSE06 on 19 crystals without moments, the electronic permittivity was typically 2% from the measured one, and at worst 35% too low."}, "notes": ["Those differ slightly, which adds to the error of any difference between the runs, and can by itself fail a check.", "The indices and the reflectance, at normal incidence, hold well below the gap and above the vibrations, and the polarisability is by Clausius and Mossotti's relation. A single permittivity is a mean over directions, and the single index and the reflectance follow from the mean electronic permittivity. The principal indices are listed lowest first, and the birefringence is their spread.", "Tensors have x along a and y in the plane of a and b, and a Born tensor is that of the atom at its site's listed position, with a row for each direction of the field.", "The structure's stability wasn't tested in HSE06.", "The remaining notes are on the crystal's structure and ground state.", "The ground state's two gaps alone don't show whether spin–orbit coupling has inverted the bands.", "r²SCAN puts Cu's and Ag's filled d levels too high, so such a compound's gap is typically 0.6 to 1.1 eV too narrow, and can close.", "With spin–orbit coupling a gap in r²SCAN is usually too narrow, unless the bands are inverted, so it needn't be nearer the real one than the gap without."], "caution": "Some of these results are doubtful; see the notes after them.", "values": {"electronic_permittivity": 9.34, "refractive_index": 3.06, "principal_refractive_indices": [2.928, 3.118, 3.118], "birefringence": 0.19, "reflectance_below_the_gap": 0.257, "electronic_polarisability_Å3_per_formula_unit": 11.3, "electronic_permittivity_tensor": [[9.72, 0, 0], [0, 9.72, 0], [0, 0, 8.57]], "born_charges_e": [{"site": "Bi", "mean": 5.76, "tensor": [[5.86, 0, 0], [0, 5.86, 0], [0, 0, 5.57]]}, {"site": "Cu", "mean": 0.99, "tensor": [[1.07, 0, 0], [0, 1.07, 0], [0, 0, 0.82]]}, {"site": "O", "mean": -3.79, "tensor": [[-3.76, 0, 0], [0, -3.76, 0], [0, 0, -3.87]]}, {"site": "S", "mean": -2.95, "tensor": [[-3.17, 0, 0], [0, -3.17, 0], [0, 0, -2.52]]}]}, "structure": {"origin_choice": 2, "cell": {"a": 3.858, "c": 8.624}, "sites": [["Bi", "2c", 0.25, 0.25, 0.3525], ["Cu", "2a", 0.75, 0.25, 0], ["O", "2b", 0.75, 0.25, 0.5], ["S", "2c", 0.25, 0.25, 0.8353]], "relaxed_in": "r²SCAN", "starting_structure": "a calculated one, made by putting other elements into a structure from the Materials Project or the Crystallography Open Database and relaxing it with the learned potential PET-OMat"}, "ground_state": {"method": "r²SCAN", "program": "dft", "energy_above_hull_meV_per_atom": 0, "magnetic_order": "none"}, "notes_on_the_results": {"notes": ["The field's first k-mesh was too coarse, so HSE06's response is from a finer one.", "Where the gap without exact exchange is narrow or closed, as it is here, HSE06's electronic permittivity can be far off. In our test on PbS, as HSE06 relaxed it, it was 24% too low.", "Spin–orbit coupling more than halves the gap in r²SCAN, so these values, which leave it out, may be far off."]}, "run_times": {"this_property": ["HSE06 single point (8 atoms, 64 k-points): 8 s on 16 vCPUs (AMD EPYC).", "HSE06 DFPT permittivity and Born charges with their ground state (8 atoms, 64 k-points): 3.5 min on 16 vCPUs (Intel Xeon).", "r²SCAN DFPT permittivity and Born charges with their ground state (8 atoms, 64 k-points): 85 s on 4 vCPUs (Intel Xeon).", "r²SCAN DFPT permittivity and Born charges with their ground state (8 atoms, 192 k-points, further k-points of its own for the field's response): 27 s on 16 vCPUs (AMD EPYC).", "HSE06 DFPT permittivity and Born charges with their ground state (8 atoms, 324 k-points, further k-points of its own for the field's response): 2.6 min on 32 vCPUs (AMD EPYC).", "Together these used 2.6 vCPU-hours."]}}